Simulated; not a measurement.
{"formula": "RbPrSeS", "space_group": "R3m", "property": "effective masses", "method": {"name": "r²SCAN+rVV10 without spin–orbit coupling or phonons, as the bare bands' conductivity masses, averaged over each edge's carriers at 300 K", "program": "Our DFT code and BoltzTraP2 26.3.1", "known_error": "We have no test with 4f electrons in the core, and in our tests against HSE06 with spin–orbit coupling, r²SCAN's mean masses were 8% off for the electrons of 12 semiconductors and 13% off for the holes of nine, which were mostly too light."}, "notes": ["A carrier's mass is the harmonic mean over directions.", "The distance to the next band is the least at one k-point, among the states within 0.1 eV of the edge.", "Real 4f levels, which are left out, can lie within the gap, and then take the place of a band edge.", "Spin–orbit coupling splits a degenerate valence top, and can make the holes' density-of-states mass lighter.", "Coordinates of k are in the reciprocal axes of the conventional cell.", "The remaining notes are on the crystal's structure and ground state.", "Pr is calculated as trivalent, with its 4f electrons held in the core, so their moment and levels are left out. Its PAW file is pslibrary's, regenerated with an added f projector that was set by agreement with VASP.", "The gap in r²SCAN+rVV10 is usually too narrow, but the 4f levels that are left out, above all Pr's and Tb's, can really lie inside a wide gap, and make the real one narrower still."], "structure": {"cell": {"a": 4.297, "c": 23.344}, "sites": [["Rb", "3a", 0, 0, 0], ["Pr", "3a", 0, 0, 0.4949], ["Se", "3a", 0, 0, 0.2332], ["S", "3a", 0, 0, 0.7642]], "relaxed_in": "r²SCAN+rVV10", "starting_structure": "a calculated one from the Open Quantum Materials Database"}, "values": {"electron_mass_mₑ": 0.55, "electron_masses_by_direction_mₑ": {"in the ab plane": 0.49, "along c": 0.72}, "electron_density_of_states_mass_mₑ": 1.4, "effective_density_of_conduction_states_at_300_K_per_cm3": 4e+19, "conduction_bottom_at": "zone-boundary point k = (0, 0.5, 1)", "distance_to_the_next_conduction_band_eV": 2.32, "hole_mass_mₑ": 0.87, "hole_masses_by_direction_mₑ": {"in the ab plane": 0.63, "along c": 3.5}, "hole_density_of_states_mass_mₑ": 1.7, "effective_density_of_valence_states_at_300_K_per_cm3": 5.5e+19, "valence_top_at": "Γ", "distance_to_the_next_valence_band_eV": 0.0}, "ground_state": {"method": "r²SCAN+rVV10", "program": "our DFT code", "energy_above_hull_meV_per_atom": 4, "magnetic_order_without_4f_moments": "none"}, "notes_on_the_results": {"notes": ["Two bands meet at the valence top, to within 5 meV."]}, "run_times": {"this_property": ["Our DFT code, r²SCAN+rVV10 single point with band energies, 4 runs (4 atoms, 81 k-points): from 14 s (bands at 58 k-points) to 25 s (bands at 252 k-points) on 4 vCPUs (Intel Xeon), summing to 75 s.", "Our DFT code, r²SCAN+rVV10 single point with band energies, 2 runs (4 atoms, 81 k-points, bands at 320 k-points): 11 to 16 s each on 16 vCPUs (Intel Xeon).", "BoltzTraP2, band interpolation and Boltzmann transport (4 atoms, 4 bands, 594 irreducible k-points): 35 s on 4 vCPUs (AMD EPYC).", "Together these used 15 vCPU-minutes."]}}